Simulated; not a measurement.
{"formula": "Ba3Mn2O8", "space_group": "R-3m", "property": "quasiparticle band gap", "method": {"name": "G₀W₀ from r²SCAN, without phonons or spin–orbit coupling, but for the values that name the coupling", "program": "VASP 6.6.1", "known_error": "In our tests on 16 magnetic insulators of 3d metals, G₀W₀ from r²SCAN missed the measured gap, mostly an optical one, by 0.35 eV on average and by 1.1 at worst, and was usually too narrow."}, "notes": ["The d orbitals of Mn are filled as in the ground state, but neither r²SCAN nor G₀W₀ has a U.", "Excitations within a partly filled d shell can absorb light far below this gap.", "VASP gives the quasiparticle levels, in the ground state's magnetic order, and our own scripts extrapolate them in k-points and basis and interpolate them between k-points.", "Coordinates of k are in the reciprocal axes of the conventional cell.", "The remaining notes are on the crystal's structure and ground state.", "r²SCAN+U can choose the wrong magnetic order, or give one to a crystal that really has none."], "caution": "Some of these results are doubtful; see the notes after them.", "structure": {"cell": {"a": 5.718, "c": 21.442}, "sites": [["Ba", "3a", 0, 0, 0], ["Ba", "6c", 0, 0, 0.2069], ["Mn", "6c", 0, 0, 0.4071], ["O", "6c", 0, 0, 0.329], ["O", "18h", 0.1608, 0.8392, 0.5657]], "relaxed_in": "r²SCAN+U (U = 1.7 eV on Mn)", "starting_structure": "a measured one from the Crystallography Open Database"}, "values": {"band_gap_eV": 3.35, "gap_type": "indirect, but nearly direct", "valence_top_at": "zone-boundary point k = (0.5, 0, 0.5)", "conduction_bottom_at": "zone-boundary point k = (0, 0.5, 1)", "least_direct_gap_eV": 3.38, "least_direct_gap_at": "near k = (0, 0.53, 0.21)", "numerical_error_eV": 0.14, "band_gap_with_spin_orbit_eV": 3.35, "band_gap_in_r²SCAN_eV": 1.84, "quasiparticle_weight_at_valence_top": 0.73, "quasiparticle_weight_at_conduction_bottom": 0.73}, "ground_state": {"method": "r²SCAN+U", "program": "our DFT code", "energy_above_hull_meV_per_atom": 0, "band_gap_eV": 2.13, "magnetic_order": "antiferromagnetic"}, "notes_on_the_results": {"notes": ["Other k-points, in another valley or along a flat band, lie so near an edge in energy that whether the gap is direct is too close to tell.", "By their charge within the atoms' spheres, the states at the top are 46% Mn d and 39% O p, and those at the bottom 53% Mn d and 23% O p. In these runs r²SCAN's own gap is 1.84 eV. The electrons' permittivity ε∞, in the RPA on r²SCAN's orbitals, is 3.8 on the finest mesh. The quasiparticles' weights Z are 0.73 at the top and 0.73 at the bottom.", "Convergence: meshes of 4 and 8 k-points, with the screening and the empty bands cut off at 100 eV, put the two edge states 3.68 eV apart. Extrapolating the mesh changes that by 0.00 eV, and extrapolating the basis by −0.33 eV. These steps are numerical, and only their sum is G₀W₀'s gap. The basis's effect was found on a coarse mesh, with cutoffs of up to 390 eV, and carried to these states by a fit on their orbitals. The gap's numerical error is about ±0.14 eV, mostly from the basis.", "With spin–orbit coupling and the spins along c, the gap is 3.35 eV. The shifts are those of like states in PBEsol+U, at the edges' k-points and others near them in energy. They are found in a fixed potential, so any reordering of the d orbitals is left out. Self-consistent r²SCAN+U was tried first, but didn't finish, or didn't reach this state or find its like levels."]}, "run_times": {"this_property": ["VASP, G₀W₀@r²SCAN quasiparticle energies with ground states in r²SCAN+U and r²SCAN, 2 runs (13 atoms, 512 bands, 100 eV screening cutoff, spin-polarised): 3.7 min (4 k-points) and 7.2 min (2×2×2 k-mesh) on 16 vCPUs (Intel Xeon).", "VASP, G₀W₀@r²SCAN quasiparticle energies with ground states in r²SCAN+U and r²SCAN, 2 runs (13 atoms, 4 k-points, spin-polarised): 23 min (1,984 bands, 260 eV screening cutoff) and 98 min (3,584 bands, 390 eV screening cutoff) on 32 vCPUs.", "VASP, r²SCAN+U band energies with and without spin–orbit coupling, including ground states in r²SCAN+U and r²SCAN, with its SCF unconverged (13 atoms, 4 k-points, spin-polarised): 29 min on 16 vCPUs (AMD EPYC).", "VASP, PBEsol+U band energies with and without spin–orbit coupling, including ground states in r²SCAN+U, r²SCAN and PBEsol+U (13 atoms, 4 k-points, spin-polarised): 2.8 min on 16 vCPUs (AMD EPYC).", "Together these used 76 vCPU-hours."]}}